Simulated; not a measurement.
{"material": "amorphous Zr₆₂La₃₈ oxide", "nominal_atomic_percent": {"La": 13.52, "O": 64.41, "Zr": 22.06}, "how_its_cells_were_made": "The learned potential PET-MAD-S 1.6 cooled 6 melts of about 103 atoms (starting temperature 3800 to 4500 K) at 91 to 280 K/ps, with its pressure corrected to DFT's, to 45% of their starting temperature, and then to 300 K in a few ps. VASP, in r²SCAN+rVV10 without spin, then relaxed each glass's atoms and volume at 0 K. Springs kept the hot anions from pairing. So fast a quench leaves more disorder than a real glass has, and the composition may really crystallise or unmix.", "cell": "Number 1 of 6. One cell's values scatter about the glass's.", "atoms_in_the_cell": {"La": 14, "O": 65, "Zr": 22}, "structure": {"method": "A learned potential's quench, last relaxed in r²SCAN+rVV10 by our DFT code.", "cubic_cell_side_angstrom": 11.23, "positions_angstrom": {"La": [[2.88, 0.91, 9.54], [10.14, 9.78, 7.46], [10.17, 2.77, 7.6], [10.4, 2.19, 0.06], [5.11, 5.64, 7.08], [4.79, 5.83, 11.23], [11.09, 8.12, 3.45], [7.74, 8.2, 4.92], [3.53, 2.63, 1.84], [1.79, 11.05, 2.0], [5.54, 9.65, 7.65], [2.38, 10.22, 5.8], [7.58, 0.15, 9.94], [2.58, 2.99, 6.18]], "O": [[11.08, 4.29, 9.99], [6.27, 5.88, 9.44], [3.59, 0.47, 0.55], [1.0, 8.49, 7.06], [10.94, 6.45, 0.57], [0.87, 6.15, 8.41], [9.96, 10.96, 9.45], [9.86, 5.0, 6.52], [1.13, 5.67, 5.26], [4.76, 3.66, 5.73], [0.82, 8.97, 1.43], [8.72, 2.37, 9.39], [7.46, 6.15, 1.74], [5.99, 3.41, 10.98], [2.73, 3.18, 10.85], [3.98, 1.44, 7.36], [6.36, 3.7, 7.99], [3.4, 0.83, 3.7], [0.86, 1.96, 2.91], [10.68, 3.13, 4.87], [8.65, 7.1, 10.88], [10.48, 11.18, 1.55], [6.69, 7.52, 7.11], [1.23, 2.64, 8.32], [0.56, 10.35, 4.13], [0.43, 8.28, 10.07], [0.94, 0.29, 10.9], [4.74, 9.65, 5.06], [3.47, 6.95, 1.99], [1.3, 1.01, 5.92], [8.82, 9.74, 0.29], [2.76, 10.09, 8.21], [3.18, 4.56, 7.92], [8.83, 5.32, 9.01], [6.58, 10.2, 1.23], [8.17, 1.35, 0.94], [9.71, 7.51, 8.17], [7.63, 3.9, 3.14], [2.4, 8.09, 4.29], [10.05, 7.91, 5.49], [5.16, 10.75, 9.78], [6.86, 0.6, 7.57], [7.39, 9.19, 9.1], [3.95, 7.61, 8.02], [8.49, 3.99, 0.34], [4.09, 9.84, 2.33], [8.1, 9.9, 6.34], [5.72, 7.96, 0.14], [9.89, 5.45, 3.47], [9.15, 0.87, 3.78], [10.73, 3.84, 1.6], [1.12, 6.13, 2.55], [2.5, 6.07, 10.55], [7.22, 10.5, 3.85], [5.15, 4.41, 2.06], [5.66, 1.61, 2.22], [8.88, 8.7, 2.68], [6.22, 7.71, 3.08], [9.9, 0.7, 6.33], [4.56, 6.31, 4.5], [6.01, 1.16, 5.06], [2.46, 3.99, 3.61], [8.05, 2.69, 5.96], [3.03, 8.72, 10.86], [7.29, 5.7, 5.06]], "Zr": [[4.34, 8.31, 3.56], [9.38, 5.42, 1.45], [7.52, 8.19, 1.04], [2.26, 8.22, 8.79], [2.62, 6.0, 3.9], [8.52, 10.87, 2.16], [11.08, 1.02, 4.5], [10.81, 9.97, 11.04], [6.23, 5.57, 3.33], [5.75, 2.22, 6.8], [1.86, 4.31, 9.41], [7.73, 7.25, 8.84], [5.25, 0.12, 3.52], [10.5, 6.31, 9.79], [0.39, 4.05, 3.33], [6.96, 2.94, 1.46], [7.95, 0.51, 5.49], [8.73, 4.27, 4.95], [11.13, 6.59, 6.63], [1.73, 7.26, 0.76], [7.44, 4.02, 9.63], [4.69, 9.83, 0.26]]}}, "density": {"method": "The volume that VASP's r²SCAN+rVV10 gave after the learned potential's quench.", "known_error": "It was 4% from the measured density (root mean square) in 45 oxide glasses and dense films.", "g_per_cm3": 5.85}, "thermal_conductivity": {"method": "Calculated by the harmonic theory of Allen and Feldman, in r²SCAN+rVV10 without spin, by our plane-wave PAW DFT code. That relaxed the cell's atoms again at its volume, to 0.003 eV/Å, and found its force constants by perturbation theory, at 500 eV and Γ. They were interpolated to 4×4×4 wavevectors, with the long-ranged forces of the Born charges. A mode's diffusivity sums its couplings to the others by the heat flux, and we gave that sum's delta function a Gaussian's standard deviation of 0.99 meV, which is four spacings of the lower half of the modes. The modes have Bose–Einstein statistics, and the structure is frozen at every temperature. Anharmonicity, the long free paths of sound waves, any electrons' heat and a film's interfaces are left out.", "known_error": "It usually reads low, and it failed its check on films. For about 55 bulk oxide glasses at room temperature, it gave a median 0.8 of the measured value, and 0.65 to 1.1 for eight in ten. About a quarter of those were measured as diffusivities, which we multiplied by our own heat capacities. For 19 oxide and nitride films the median was 0.8 too, but that range was 0.5 to 1.6, and it predicted the changes between one laboratory's films no better than assuming none. In–Zn and In–Ga–Zn oxides read 0.45 to 0.75, and no oxide of Hf or Zr could be checked. Other temperatures are nearly unchecked, and the cold values can be much lower still, as Si₃N₄'s was at 100 K.", "cautions": ["Some of these results are doubtful; see the notes after them."], "at_300_k_w_per_m_k": 0.862, "along_x_y_and_z_at_300_k_w_per_m_k": [0.907, 0.857, 0.823], "by_temperature_w_per_m_k": {"100 K": 0.447, "150 K": 0.612, "200 K": 0.728, "250 K": 0.807, "300 K": 0.862, "400 K": 0.929, "500 K": 0.965, "600 K": 0.986}, "notes_on_the_results": {"cautions": ["In this cell, some interpolated modes away from Γ are imaginary, and are left out."]}}, "dielectric_response": {"method": "Perturbation theory in r²SCAN+rVV10 by our DFT code, on a shifted 2×2×2 mesh, with the ions' part from the harmonic modes at Γ. One soft mode can dominate that part in a cell.", "known_error": "These weren't themselves checked against measurements. In 356 oxide cells both constants were a median 2% above those of a method in VASP, whose static constant erred by about 25% against measured oxides. That one was 1.6 to 1.8 times too high for five of nine films with much La or Zr, and only 0.4 to 0.6 of the four highest measured constants, those of Nb₂O₅, SrTa₂O₆, LaLuO₃ and a bismuth borate.", "electronic_dielectric_constant": 4.51, "static_dielectric_constant": 25.7, "mean_born_charges_e": {"La": 4.26, "O": -2.62, "Zr": 5.02}}, "notes_on_the_results": {"remarks": ["2 of the 6 melts showed Bragg peaks at first, and ended amorphous only when cooled again, faster."]}, "run_times": ["r²SCAN+rVV10 relaxation, perturbation theory with a field and Allen–Feldman sums in our DFT code (101 atoms): 598 s on 16 vCPUs (AMD EPYC)."]}